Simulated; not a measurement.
{"formula": "Mg2Si", "space_group": "Fm-3m", "property": "the gap in a hybrid made for molecules, with unscreened exchange at long range", "method": {"name": "a long-range corrected hybrid, starting from the crystal as relaxed in r²SCAN", "program": "dft", "settings": {"hybrid": "LC-wPBE"}, "run_in": "LC-ωPBE", "as_run": ["The DFT code calculated the crystal as relaxed in r²SCAN, with no atom moved, in LC-ωPBE, which has no exact exchange at short range and 100% at long range, on PBE."], "in_general": "CAM-B3LYP (Yanai et al., 2004) and LC-ωPBE (Vydrov and Scuseria, 2006) lack a crystal's screening. Spin–orbit coupling and zero-point motion are left out. Allowing for those, in our tests CAM-B3LYP's gaps were 1 to 3 eV too wide in semiconductors and main-group oxides, and LC-ωPBE's 4 to 5, reaching 5 and 7 with partly filled d shells. CAM-B3LYP was within about 1 eV in alkali halides and alkaline-earth fluorides. The DFT code gives the levels and the moments. Our own scripts find the band edges, taking levels between the k-mesh's points from a like hybrid of shorter range."}, "notes": ["The DFT code calculated the crystal as relaxed in r²SCAN, with no atom moved, in LC-ωPBE, which has no exact exchange at short range and 100% at long range, on PBE."], "values": {"band_gap_by_LC-ωPBE_in_eV": 4.17}, "structure": {"cell": {"a": 6.338}, "sites": [["Mg", "8c", 0.25, 0.25, 0.25], ["Si", "4a", 0, 0, 0]], "relaxed_in": "r²SCAN", "starting_structure": "a measured one from the Crystallography Open Database"}, "notes_on_the_results": {"notes": ["Band gap (LC-ωPBE): 4.17 eV, indirect, from Γ to X. The least direct gap is 6.79 eV, at Γ. r²SCAN's own gap is 0.44 eV, and its least direct gap is 2.48 eV."]}, "run_times": {"this_calculation": ["LC-ωPBE single point (3 atoms, 6×6×6 k-mesh): 3 s on 16 vCPUs (Intel Xeon).", "The DFT code, double-range-separated hybrid single point with band energies (3 atoms, 6×6×6 k-mesh, bands at 1 k-point): 4 s on 16 vCPUs (Intel Xeon).", "Together these used 1.9 vCPU-minutes."]}}